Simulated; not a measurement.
{"formula": "Gd5V2O12", "space_group": "C2", "property": "lattice thermal conductivity", "of": {"temperature_K": 600}, "method": {"name": "the phonons' Boltzmann equation with three-phonon, four-phonon and isotope scattering but none by spins, and wave-like tunnelling between branches, on forces from r²SCAN+U", "program": "The DFT code, phono3py 4.13 and FourPhonon 1.3, with our own scripts for the force constants", "known_error": "In our test of r²SCAN near 300 K on 7 crystals with such strongly damped phonons, it was typically a factor of 1.4 from the measured value, and mostly too low. None of those was a metal or a magnet, or held hydrogen."}, "notes": ["The crystal is taken as perfectly ordered, and any mixing of its elements on one kind of site, as in a solid solution, would usually lower the conductivity, and greatly if their masses differ widely.", "The conductivity is a mean over directions, for the perfect lattice as it is at 0 K, whether or not that survives to this temperature.", "The force constants were fitted to the forces in 142 randomly displaced supercells, with Born charges found by perturbation theory with PBEsol+U, on the crystal as relaxed in that, with a U of 2.4 eV on V.", "The forces are those of the ferrimagnetic state that was calculated, at 0 K. Heat that the spins carry is left out, and so is their scattering of phonons. That scattering would lower the lattice's part, above all where the spins are disordered. In our test at 300 K, MnF₂, MnO and MnTe, and NiO and Fe₂O₃ with a U, came out at 0.7 to 1.4 times their measured conductivities, but Cr₂O₃ at 3.4 times.", "The strongest bonds set the cubic forces' share, which says little of a loosely held atom.", "The carriers' medians are weighted by the heat that each mode carries, and that of the free path needn't be the product of the other two. These medians follow whichever modes still carry the heat, so more scattering can raise them.", "Branches are counted from the lowest at each wavevector.", "The phonons' mesh has 378 wavevectors, and a listed mode's share of the heat is that of all its equivalent wavevectors together. The modes nearest Γ also stand for the longer waves that the mesh misses, so their shares, and those of the lowest frequencies, depend on the mesh.", "Tunnelling between branches is in the conductivity, and is left out of the shares of the heat and of the medians.", "An element's sites are numbered in the order in which the structure lists them.", "The heat capacity and the diffusivity too are the vibrations' alone.", "Wavevectors q are in the reciprocal axes of the conventional cell.", "The remaining notes are on the crystal's structure and ground state.", "In our tests on oxides, the gap in r²SCAN with a U missed measured ones by 0.5 eV on average, and was about as often too wide as too narrow.", "r²SCAN+U can choose the wrong magnetic order, or give one to a crystal that really has none."], "caution": "Some of these results are doubtful; see the notes after them.", "values": {"conductivity_W_per_m_K": 3.4, "conductivity_by_axis_W_per_m_K": {"a": 3.5, "b": 3.6, "c": 3.1}, "isotopically_pure_conductivity_W_per_m_K": 3.4, "conductivity_in_100_nm_grains_W_per_m_K": 2.6, "conductivity_by_axis_within_one_100_nm_grain_W_per_m_K": {"a": 2.8, "b": 2.9, "c": 2.2}, "frequency_below_which_heat_is_carried_in_100_nm_grains_cm-1": {"50%": 64, "90%": 197}, "percent_of_heat_by_the_lowest_three_branches_in_100_nm_grains": 73, "lattice_thermal_diffusivity_mm2_per_s": 1.2, "isochoric_heat_capacity_MJ_per_m3_K": 2.92, "heat_carriers": {"median_free_path_nm": 28, "median_speed_km_per_s": 2.9, "median_lifetime_ps": 8.3, "percent_of_heat_capacity_that_carries_half_the_heat": 0.52}, "frequency_below_which_heat_is_carried_cm-1": {"50%": 57, "90%": 150}, "percent_of_heat_by_frequency_cm-1": {"0 to 50": 42, "50 to 100": 40, "100 to 150": 7, "150 to 200": 3, "200 to 250": 1, "250 to 300": 1, "300 to 350": 1, "over 350": 4}, "percent_of_heat_by_branch": {"1": 27, "2": 29, "3": 24, "4": 2, "5": 1, "6": 1, "7 to 57": 15}, "modes_that_carry_the_most_heat": [{"branch": 3, "at": "q = (0, 0, 1/7)", "equivalent_wavevectors": 2, "frequency_cm-1": 39, "speed_km_per_s": 5.6, "lifetime_ps": 24, "percent_of_heat": 4.0}, {"branch": 3, "at": "q = (0, 1/9, 0)", "equivalent_wavevectors": 2, "frequency_cm-1": 37, "speed_km_per_s": 5.6, "lifetime_ps": 26, "percent_of_heat": 3.9}, {"branch": 2, "at": "q = (0, 1/9, 1/7)", "equivalent_wavevectors": 4, "frequency_cm-1": 30, "speed_km_per_s": 3.1, "lifetime_ps": 31, "percent_of_heat": 2.7}, {"branch": 3, "at": "q = (1/3, 0, −1/7)", "equivalent_wavevectors": 2, "frequency_cm-1": 60, "speed_km_per_s": 5.5, "lifetime_ps": 12, "percent_of_heat": 2.6}, {"branch": 2, "at": "q = (0, 0, 1/7)", "equivalent_wavevectors": 2, "frequency_cm-1": 21, "speed_km_per_s": 3.1, "lifetime_ps": 54, "percent_of_heat": 2.6}, {"branch": 3, "at": "q = (0, 1/9, 1/7)", "equivalent_wavevectors": 4, "frequency_cm-1": 51, "speed_km_per_s": 5.3, "lifetime_ps": 9.5, "percent_of_heat": 2.4}, {"branch": 1, "at": "q = (0, 1/9, 1/7)", "equivalent_wavevectors": 4, "frequency_cm-1": 29, "speed_km_per_s": 3.1, "lifetime_ps": 24, "percent_of_heat": 2.1}, {"branch": 1, "at": "q = (1/3, 0, 0)", "equivalent_wavevectors": 2, "frequency_cm-1": 30, "speed_km_per_s": 3.0, "lifetime_ps": 33, "percent_of_heat": 2.1}], "heat_capacity_weighted_anharmonic_linewidth_percent_of_frequency": 4.9, "cubic_forces_at_classical_thermal_displacements_percent_of_harmonic": 21, "four_phonon_percent_of_heat_carrying_phonons_scattering": 9, "tunnelling_percent_of_conductivity": 20}, "structure": {"cell": {"a": 12.257, "b": 5.861, "c": 7.372, "beta": 107.47}, "sites": [["Gd", "2a", 0, 0, 0], ["Gd", "4c", 0.1906, 0.5014, 0.3321], ["Gd", "4c", 0.1925, 0.5026, 0.8575], ["V", "2b", 0, 0.2664, 0.5], ["V", "2b", 0, 0.793, 0.5], ["O", "4c", 0.0003, 0.5059, 0.3245], ["O", "4c", 0.0011, 0.9885, 0.6803], ["O", "4c", 0.1535, 0.251, 0.0773], ["O", "4c", 0.1544, 0.7509, 0.078], ["O", "4c", 0.1563, 0.7408, 0.577], ["O", "4c", 0.1563, 0.2549, 0.5768]], "relaxed_in": "r²SCAN+U (U = 1 eV on V)", "starting_structure": "a guess, made by putting other elements into another crystal's structure, and relaxing or resizing it with learned potentials"}, "ground_state": {"method": "r²SCAN+U", "program": "dft", "energy_above_hull_meV_per_atom": 8, "magnetic_order": "ferrimagnetic", "kind_of_order_is_decided_in_this_method": false}, "notes_on_the_results": {"notes": ["The conductivity would be 9% higher without four-phonon scattering, and unchanged in the relaxation-time approximation.", "Our own correction for the longest sound waves, which phono3py's mesh samples poorly, gives 13% of the conductivity.", "The grains' walls are taken to scatter every phonon. The conductivity in grains includes 0.70 W/(m K) of tunnelling, which was calculated again with the walls' scattering added to the modes' widths. The values by axis within one grain include tunnelling.", "Tunnelling isn't calculated again for the mean values without four-phonon scattering and with one isotope of each element, but is held at 0.70 W/(m K).", "By the fitted force constants, the lowest optical mode at Γ is 78 cm⁻¹, moving the atoms mostly along c, with 66% of its kinetic energy on Gd (49% on Gd1) and 26% on V (18% on V2); and the lowest mode of the waves that double the cell, at q = (0, 0, 1/2), is 60 cm⁻¹, moving the atoms mostly along b, with 90% of its kinetic energy on Gd (46% on Gd3 and 28% on Gd1). A mode can be low because its atoms are heavy, so these shares needn't show which atom is held most loosely.", "At 600 K its phonons are strongly damped. Heat then also shifts their frequencies, which is left out, and can change the value by a third or more.", "A separate calculation of its harmonic spectrum, by frozen waves, found no imaginary mode at its own wavevectors.", "The remaining notes are on the crystal's structure and ground state.", "The magnetic order is undecided, since the lowest states are too close to rank with confidence."]}, "run_times": {"this_property": ["Drawing of randomly displaced supercells: 4 s on 4 vCPUs (AMD EPYC).", "r²SCAN+U single point, 146 runs (spin-polarised): from 27 s (57 atoms, 6 k-points) to 8.9 min (95 atoms, 9 k-points) on 16 vCPUs, summing to 3.1 h.", "PBEsol+U single point, 4 runs (19 atoms, spin-polarised): from 21 s (30 k-points, light settings) to 29 s (36 k-points) on 4 vCPUs (AMD EPYC), summing to 96 s.", "PBEsol+U single point (19 atoms, 180 k-points, spin-polarised): 30 s on 16 vCPUs (AMD EPYC).", "PBEsol+U search for the lowest filling of the orbitals, 2 runs (19 atoms, 15 k-points, spin-polarised, light settings): 24 to 84 s each on 4 vCPUs (AMD EPYC).", "PBEsol+U relaxation (19 atoms, 36 k-points, spin-polarised, 8 steps): 23 s on 16 vCPUs (AMD EPYC).", "PBEsol+U single point with band energies, 3 runs (19 atoms, 180 k-points, spin-polarised): from 30 s (bands at 15 k-points) to 53 s (bands at 107 k-points) on 16 vCPUs (AMD EPYC), summing to 2.1 min.", "PBEsol+U DFPT permittivity and Born charges with their ground state (19 atoms, 120 k-points, further k-points of its own for the field's response, spin-polarised): 2.0 min on 16 vCPUs (AMD EPYC).", "phono3py and FourPhonon, phonon Boltzmann transport with three-phonon scattering and randomly sampled four-phonon processes, after a fit of force constants to given forces (19 atoms, 378 three-phonon q-points): 24 min on 16 vCPUs (AMD EPYC).", "Together these used 58 vCPU-hours."]}}